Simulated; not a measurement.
{"series": "Ions by the loss of I from GeMeIₙ, in the gas", "what_changes": "the number of I ligands, n", "about": "These values are gathered from the members' own records, and the series may have further members that aren't given here. A pair of members is compared in the methods that have both. The methods disagree on it if two put it in opposite orders, each by more than any stated margin, and it's otherwise too close to tell if one is within that margin. Signs are counted likewise. A percentage is null where the mean size is within the margin. Agreement between methods doesn't show that they're right.", "quantities": [{"quantity": "the threshold at 0 K of dissociative attachment, with the electron on what is lost, in eV", "methods_and_checks": ["A threshold is the least energy that an electron has to bring for the parts at rest, with no barrier or resonance calculated, and a negative one means that the step gives out energy. Single points in PySCF, in a triple-zeta basis with diffuse functions (quadruple zeta for CCSD(T)), on ωB97X-D3(BJ) structures, with a shared spin–orbit shift and, unless the value is vertical, zero-point energy. A member may never have been made. Each ion has the lowest form that any start reached. Other isomers weren't searched for, and may lie lower. Thresholds of attachment aren't checked against measurements."], "members": [{"member": "e⁻ + GeMeI → GeMe + I⁻", "ωB97M-V": -0.13, "PBE0-D3(BJ)": -0.02, "r²SCAN-D4": -0.06, "B2GP-PLYP-D3(BJ)": 0.01, "CCSD(T)": -0.11}, {"member": "e⁻ + GeMeI2 → GeMeI + I⁻", "ωB97M-V": -1.58, "PBE0-D3(BJ)": -1.33, "r²SCAN-D4": -1.32, "B2GP-PLYP-D3(BJ)": -1.38, "CCSD(T)": -1.54}, {"member": "e⁻ + GeMeI3 → GeMeI2 + I⁻", "ωB97M-V": -0.41, "PBE0-D3(BJ)": -0.36, "r²SCAN-D4": -0.49, "B2GP-PLYP-D3(BJ)": -0.26, "CCSD(T)": -0.36}], "agreement": {"margin": 0.05, "all methods": {"on_each_member's_sign": {"agree": 2, "disagree": 0, "too_close_to_tell": 1}, "on_each_pair's_order": {"agree": 3, "disagree": 0}}, "PBE0-D3(BJ) against ωB97M-V": {"on_each_member's_sign": {"agree": 2, "disagree": 0, "too_close_to_tell": 1}, "on_each_pair's_order": {"agree": 3, "disagree": 0}, "mean_difference": 0.137, "mean_absolute_difference_as_percent_of_the_mean_size": 19.3, "mean_absolute_difference_in_changes_between_members_as_percent_of_their_mean_size": 13.8}, "r²SCAN-D4 against ωB97M-V": {"on_each_member's_sign": {"agree": 3, "disagree": 0}, "on_each_pair's_order": {"agree": 3, "disagree": 0}, "mean_difference": 0.0833, "mean_absolute_difference_as_percent_of_the_mean_size": 19.3, "mean_absolute_difference_in_changes_between_members_as_percent_of_their_mean_size": 23.4}, "B2GP-PLYP-D3(BJ) against ωB97M-V": {"on_each_member's_sign": {"agree": 2, "disagree": 0, "too_close_to_tell": 1}, "on_each_pair's_order": {"agree": 3, "disagree": 0}, "mean_difference": 0.163, "mean_absolute_difference_as_percent_of_the_mean_size": 23.1, "mean_absolute_difference_in_changes_between_members_as_percent_of_their_mean_size": 4.1}, "CCSD(T) against ωB97M-V": {"on_each_member's_sign": {"agree": 3, "disagree": 0}, "on_each_pair's_order": {"agree": 3, "disagree": 0}, "mean_difference": 0.0367, "mean_absolute_difference_as_percent_of_the_mean_size": 5.2, "mean_absolute_difference_in_changes_between_members_as_percent_of_their_mean_size": 2.1}}}, {"quantity": "the threshold at 0 K of dissociative ionisation, in eV", "methods_and_checks": ["A threshold is the least energy that an electron has to bring for the parts at rest, with no barrier or resonance calculated, and a negative one means that the step gives out energy. Single points in PySCF, in a triple-zeta basis with diffuse functions (quadruple zeta for CCSD(T)), on ωB97X-D3(BJ) structures, with a shared spin–orbit shift and, unless the value is vertical, zero-point energy. A member may never have been made. Each ion has the lowest form that any start reached. Other isomers weren't searched for, and may lie lower. The check that follows covers only the members that are marked as within it. On 16 measured thresholds of dissociative ionisation (of halomethanes, three hydrides and three carbonyls), ωB97M-V is off by a mean of 0.25 eV (2.1%), which passes the limit of 3% that was set beforehand, as do its trends."], "members": [{"member": "e⁻ + GeMeI → GeMe⁺ + I + 2 e⁻", "ωB97M-V": 9.69, "PBE0-D3(BJ)": 9.97, "r²SCAN-D4": 10.06, "B2GP-PLYP-D3(BJ)": 9.88, "CCSD(T)": 9.83}, {"member": "e⁻ + GeMeI2 → GeMeI⁺ + I + 2 e⁻", "ωB97M-V": 9.8, "PBE0-D3(BJ)": 9.96, "r²SCAN-D4": 9.96, "B2GP-PLYP-D3(BJ)": 9.9, "CCSD(T)": 9.87}, {"member": "e⁻ + GeMeI3 → GeMeI2⁺ + I + 2 e⁻", "ωB97M-V": 9.75, "PBE0-D3(BJ)": 9.82, "r²SCAN-D4": 9.78, "B2GP-PLYP-D3(BJ)": 9.78, "CCSD(T)": 9.76}], "agreement": {"margin": 0.05, "all methods": {"on_each_member's_sign": {"agree": 3, "disagree": 0}, "on_each_pair's_order": {"agree": 0, "disagree": 2, "too_close_to_tell": 1}}, "PBE0-D3(BJ) against ωB97M-V": {"on_each_member's_sign": {"agree": 3, "disagree": 0}, "on_each_pair's_order": {"agree": 0, "disagree": 1, "too_close_to_tell": 2}, "mean_difference": 0.17, "mean_absolute_difference_as_percent_of_the_mean_size": 1.7, "mean_absolute_difference_in_changes_between_members_as_percent_of_their_mean_size": 190.9}, "r²SCAN-D4 against ωB97M-V": {"on_each_member's_sign": {"agree": 3, "disagree": 0}, "on_each_pair's_order": {"agree": 0, "disagree": 2, "too_close_to_tell": 1}, "mean_difference": 0.187, "mean_absolute_difference_as_percent_of_the_mean_size": 1.9, "mean_absolute_difference_in_changes_between_members_as_percent_of_their_mean_size": 309.1}, "B2GP-PLYP-D3(BJ) against ωB97M-V": {"on_each_member's_sign": {"agree": 3, "disagree": 0}, "on_each_pair's_order": {"agree": 0, "disagree": 1, "too_close_to_tell": 2}, "mean_difference": 0.107, "mean_absolute_difference_as_percent_of_the_mean_size": 1.1, "mean_absolute_difference_in_changes_between_members_as_percent_of_their_mean_size": 145.5}, "CCSD(T) against ωB97M-V": {"on_each_member's_sign": {"agree": 3, "disagree": 0}, "on_each_pair's_order": {"agree": 0, "disagree": 1, "too_close_to_tell": 2}, "mean_difference": 0.0733, "mean_absolute_difference_as_percent_of_the_mean_size": 0.8, "mean_absolute_difference_in_changes_between_members_as_percent_of_their_mean_size": 118.2}}}, {"quantity": "the threshold at 0 K of dissociative attachment, with the electron on what remains, in eV", "methods_and_checks": ["A threshold is the least energy that an electron has to bring for the parts at rest, with no barrier or resonance calculated, and a negative one means that the step gives out energy. Single points in PySCF, in a triple-zeta basis with diffuse functions (quadruple zeta for CCSD(T)), on ωB97X-D3(BJ) structures, with a shared spin–orbit shift and, unless the value is vertical, zero-point energy. A member may never have been made. Each ion has the lowest form that any start reached. Other isomers weren't searched for, and may lie lower. Thresholds of attachment aren't checked against measurements."], "members": [{"member": "e⁻ + GeMeI → GeMe⁻ + I", "ωB97M-V": 2.08, "PBE0-D3(BJ)": 2.1, "r²SCAN-D4": 1.98, "B2GP-PLYP-D3(BJ)": 2.18, "CCSD(T)": 2.0}, {"member": "e⁻ + GeMeI2 → GeMeI⁻ + I", "ωB97M-V": 0.08, "PBE0-D3(BJ)": 0.32, "r²SCAN-D4": 0.3, "B2GP-PLYP-D3(BJ)": 0.29, "CCSD(T)": 0.1}, {"member": "e⁻ + GeMeI3 → GeMeI2⁻ + I", "ωB97M-V": -0.61, "PBE0-D3(BJ)": -0.36, "r²SCAN-D4": -0.43, "B2GP-PLYP-D3(BJ)": -0.36, "CCSD(T)": -0.52}], "agreement": {"margin": 0.05, "all methods": {"on_each_member's_sign": {"agree": 3, "disagree": 0}, "on_each_pair's_order": {"agree": 3, "disagree": 0}}, "PBE0-D3(BJ) against ωB97M-V": {"on_each_member's_sign": {"agree": 3, "disagree": 0}, "on_each_pair's_order": {"agree": 3, "disagree": 0}, "mean_difference": 0.17, "mean_absolute_difference_as_percent_of_the_mean_size": 18.4, "mean_absolute_difference_in_changes_between_members_as_percent_of_their_mean_size": 8.6}, "r²SCAN-D4 against ωB97M-V": {"on_each_member's_sign": {"agree": 3, "disagree": 0}, "on_each_pair's_order": {"agree": 3, "disagree": 0}, "mean_difference": 0.1, "mean_absolute_difference_as_percent_of_the_mean_size": 18.1, "mean_absolute_difference_in_changes_between_members_as_percent_of_their_mean_size": 11.9}, "B2GP-PLYP-D3(BJ) against ωB97M-V": {"on_each_member's_sign": {"agree": 3, "disagree": 0}, "on_each_pair's_order": {"agree": 3, "disagree": 0}, "mean_difference": 0.187, "mean_absolute_difference_as_percent_of_the_mean_size": 20.2, "mean_absolute_difference_in_changes_between_members_as_percent_of_their_mean_size": 5.6}, "CCSD(T) against ωB97M-V": {"on_each_member's_sign": {"agree": 3, "disagree": 0}, "on_each_pair's_order": {"agree": 3, "disagree": 0}, "mean_difference": 0.01, "mean_absolute_difference_as_percent_of_the_mean_size": 6.9, "mean_absolute_difference_in_changes_between_members_as_percent_of_their_mean_size": 6.3}}}]}